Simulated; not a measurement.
{"formula": "Rb5CeO4", "space_group": "Cmmm", "property": "relaxed structure and formation energy", "method": {"name": "r²SCAN+rVV10", "program": "dft", "known_error": "On layered crystals in our tests, it missed measured formation enthalpies by 0.08 eV per atom and volumes by 1.9% on average. Its competing phases and elements may have used any of our builds. Put on one zero, their energies agreed within 0.13 meV per atom in nine of ten, but about one magnetic run in fifty ended in another state."}, "notes": ["The hull is built from a list of measured and predicted phases of these elements, in the same method. Most of those were relaxed by a learned potential and then loosely by DFT, which in a few left the potential's cell as it was.", "The states at the Fermi level are averaged over about 0.1 eV.", "A label such as Rb1 counts that element's sites, in the structure's order.", "The formation energy is relative to bcc Rb, fcc Ce and O₂ molecules.", "r²SCAN leaves the 4f electron of trivalent Ce at the Fermi level, which can make an insulator a metal. A partly filled 4f shell has several states in r²SCAN, and a calculation can end in one that is up to 0.1 eV per atom above the lowest."], "structure": {"cell": {"a": 3.726, "b": 20.364, "c": 7.685}, "sites": [["Rb", "2a", 0, 0, 0], ["Rb", "8n", 0, 0.3617, 0.2715], ["Ce", "2d", 0, 0, 0.5], ["O", "4j", 0, 0.1054, 0.5], ["O", "4l", 0, 0.5, 0.2982]], "relaxed_in": "r²SCAN+rVV10", "before_relaxation": {"source": "a calculated one from the Alexandria database", "space_group": "C2/m", "cell": {"a": 19.952, "b": 3.794, "c": 7.924, "beta": 96.27}, "sites": [["Rb", "2a", 0, 0, 0], ["Rb", "4i", 0.3573, 0, 0.6821], ["Rb", "4i", 0.3579, 0, 0.2338], ["Ce", "2c", 0, 0, 0.5], ["O", "4i", 0.1091, 0, 0.5311], ["O", "4i", 0.4993, 0, 0.6966]]}}, "values": {"formation_energy_eV_per_atom": -1.868, "energy_above_hull_meV_per_atom": 40, "cohesive_energy_eV_per_atom": 3.86, "band_gap_eV": 0.0, "states_at_fermi_level_per_eV_per_atom": 0.09, "unenhanced_sommerfeld_coefficient_mJ_per_K2_per_mol_of_atoms": 0.22, "density_g_per_cm3": 3.6, "volume_Å3_per_atom": 29.16, "magnetic_order": "none", "dimensions_of_bonding": 2, "is_polar": false, "nearest_neighbours_Å": {"Ce–O": 2.15, "Rb–O": 2.65}, "neighbours": {"Rb1": "4 O at 2.95 Å [RbO₄ square, angles 78 to 102°]", "Rb2": "3 O (2 at 2.65 and 1 at 2.82 Å) [RbO₃, with angles of 72 and 89°]", "Ce": "6 O (2 at 2.15 and 4 at 2.42 Å, the nearest two 180° apart) [CeO₆ octahedron, uneven bonds, angles 80 to 100°]", "O1": "1 Ce at 2.15 Å and 4 Rb at 2.65 Å", "O2": "2 Ce at 2.42 Å (100° apart) and 4 Rb (2 at 2.82 and 2 at 2.95 Å)"}, "shortest_distances_of_other_pairs_Å": {"Rb–Rb": 3.51, "Ce–Ce": 3.73, "Rb–Ce": 3.81}, "lowest_mixture_of_other_formulas": [{"formula": "Rb2CeO3", "space_group": "C2/m", "share_of_atoms": 0.6, "formation_energy_eV_per_atom": -2.614, "structure_is_from": "the Materials Project"}, {"formula": "Rb9O2", "space_group": "P2_1/m", "share_of_atoms": 0.22, "formation_energy_eV_per_atom": -0.624, "structure_is_from": "the Materials Project"}, {"formula": "Rb2O", "space_group": "Fm-3m", "share_of_atoms": 0.18, "formation_energy_eV_per_atom": -1.123, "structure_is_from": "the Materials Project"}], "energy_above_that_mixture_meV_per_atom": 40}, "notes_on_the_results": {"notes": ["DFT reaches this structure both by itself and after a learned potential has taken the relaxation's first steps. No distortion of lower symmetry was looked for, except any that an order of spins or orbitals brings, so the crystal may be unstable against one.", "The crystal's relaxation began in space group C2/m with 10 atoms in the primitive cell, and ended within 0.03 Å of the higher symmetry of space group Cmmm.", "Through its 6 O, Ce shares edges with 2 Ce. That count leaves out Rb.", "The strongest bonds, judged by their lengths, form layers, and the shortest contact between those is Rb–Rb at 4.91 Å.", "No other structure of this formula was found to lie lower.", "No moments survive from a start with parallel spins."]}, "run_times": {"relaxation_and_ground_state": ["The learned potential PET-MAD, first guess at the structure, which DFT may not use (10 atoms): 17 s on 4 vCPUs (AMD EPYC).", "r²SCAN+rVV10 single point, 3 runs (10 atoms): from 14 s (120 k-points, light settings) to 18 s (36 k-points, spin-polarised) on 4 vCPUs (AMD EPYC), summing to 50 s.", "r²SCAN+rVV10 single point (10 atoms, 120 k-points, spin-polarised, light settings): 11 s on 16 vCPUs (AMD EPYC).", "r²SCAN+rVV10 relaxation, 5 runs (10 atoms): from 9 s (60 k-points, 5 steps) to 43 s (120 k-points, 13 steps) on 16 vCPUs (AMD EPYC), summing to 89 s.", "r²SCAN+rVV10 single point with band energies (10 atoms, 144 k-points, bands at 240 k-points): 15 s on 16 vCPUs (AMD EPYC).", "Together these used 35 vCPU-minutes."]}}